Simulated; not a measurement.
{"material": "Immm Ti₃B₄(001) on R-3m PtCoO₂(01-12)", "family": "joints between two conductors", "design": {"substrate": "PtCoO2", "film": "Ti3B4", "fit": 1}, "method": "One abrupt interface between two stoichiometric slabs in vacuum, at 0 K, with the film strained to the substrate. Indices are on the axes of each space group's standard setting. Each crystal was relaxed beforehand in r²SCAN+rVV10 in VASP. The learned potential PET-MAD ranked its faces and endings, and with D3 chose the arrangement, and but for magnetic metals and some other magnets set the film's thinning and inner displacements and each slab's far face, which DFT holds as they are. r²SCAN+rVV10 in our DFT code (PAW, 480 eV, dipole correction) relaxed up to 6 Å on each side of the interface, and the same atoms of each slab alone, for up to three pairs of endings. The values are those of the pair with the highest work of separation less the cost of its two cuts, which is the potential's less what the bare slabs gain in DFT.", "check_against_measurements": {"summary": "The works were compared with published values for 30 pairs. The 6 pairs of solid elements, whose values rest on estimated surface energies, were 0.27 J/m² off (root mean square), but the 24 of a metal on a carbide, nitride or boride, mostly measured as liquid drops and then raised by 28% (the median by which the solid metals' calculated surface energies exceed their liquids' measured surface tensions), were 1.3 J/m² too high on average, and their differences hardly beat predicting none (1.15 against 1.26 J/m²). The work functions of 41 faces, nearly all of elements, were 0.31 eV off, and 0.11 eV too low on average. Works between other compounds, and the distance, are unchecked. About a fifth of the library was added after this comparison: most of its magnets, ordered alloys and semimetals, every crystal of over 24 atoms, and those with Pr, Nd or a noble gas.", "properties": {"work of separation": {"bar": "missed, with an error in a change of 1.18 J/m², against a bar of 0.45 and 1.44 for predicting no change", "least_change_taken_as_resolved": "1.45 J/m²"}, "contact potential": {"bar": "missed, with an error in a change of 0.41 eV, against a bar of 0.30 and 0.82 for predicting no change", "least_change_taken_as_resolved": "0.45 eV"}}}, "warnings": ["Nothing tests how far the two crystals would react in time, or whether this interface could be grown. Other faces, endings or oxygen contents can give very different values."], "substrate": {"formula": "PtCoO2", "space_group": "R-3m", "lattice_lengths_A": [2.815, 2.815, 17.819], "face": "(01-12)", "cells_in_the_ending": 1, "outer_planes_before_relaxing": "O, PtCo at 0.5 Å, O at 1.1 Å, O at 2.4 Å", "on_the_relaxed_bare_face": "each element's outermost atom lies at a depth of 0.0 Å for O, 0.5 Å for Co and 0.6 Å for Pt", "bare_work_function_eV": 5.02}, "film": {"formula": "Ti3B4", "space_group": "Immm", "lattice_lengths_A": [3.033, 3.254, 13.715], "face": "(001)", "cells_in_the_ending": 1, "outer_planes_before_relaxing": "Ti, B at 0.7 Å, B at 1.7 Å, Ti at 2.5 Å", "on_the_relaxed_bare_face": "each element's outermost atom lies at a depth of 0.0 Å for Ti and 0.7 Å for B", "note": "The lattice lengths are the unstrained crystal's, and the bare levels the strained film's.", "bare_work_function_eV": 3.75}, "fit": "7 cells of Ti₃B₄(001) on 4 of PtCoO₂(01-12), with [2-10] along [20-2-1], in 69.3 Å² and 178 atoms; the film is strained by +2.3% and −1.8% in the plane and −0.3% along its normal", "values": {"work_of_separation_J_per_m2": 3.43, "shortest_distance_across_A": 1.9, "contact_potential_eV": -1.28}, "standard_errors": {}, "definitions": {"work_of_separation_J_per_m2": "The energy to part the interface into two relaxed slabs, with the film still strained.", "shortest_distance_across_A": "The shortest distance between an atom of the substrate and one of the film.", "contact_potential_eV": "The film's work function less the substrate's, on the bare faces that join."}, "search": ["the learned potential PET-MAD, with D3's dispersion, relaxed 32 placings, and has a work of separation of 4.12 J/m² for this one", "PtCoO₂ ends, before relaxing and in one cell of its face, in O, PtCo at 0.5 Å, O at 1.1 Å, O at 2.4 Å", "Ti₃B₄ ends, before relaxing and in one cell of its face, in Ti, B at 0.7 Å, B at 1.7 Å, Ti at 2.5 Å"], "other_endings": [], "bonding": "shortest distance across 1.90 Å (Ti–O, the film's atom first); contacts within 1.17 times their covalent radii and 0.7 Å of both atoms' shortest: Ti–O 7.2 per nm² at 1.90–2.20 Å, Ti–Co 5.8 per nm² at 2.26–2.94 Å, Ti–Pt 7.2 per nm² at 2.51–3.05 Å", "structure": {"cell_A": [[2.815, 6.158, 0.0], [-8.446, 6.158, 0.0], [0.0, 0.0, 38.4]], "symbols": "O Co Pt O O Co Pt O O Co Pt O O Co Pt O O Co Pt O O Co Pt O O Co Pt O O Co Pt O O Co Pt O O Co Pt O O Co Pt O O Co Pt O O Co Pt O O Co Pt O O Co Pt O O Co Pt O O Co Pt O O Co Pt O O Co Pt O O Co Pt O Ti B B Ti B B Ti Ti B B Ti B B Ti Ti B B Ti B B Ti Ti B B Ti B B Ti Ti B B Ti B B Ti Ti B B Ti B B Ti Ti B B Ti B B Ti Ti B B Ti B B Ti Ti B B Ti B B Ti Ti B B Ti B B Ti Ti B B Ti B B Ti Ti B B Ti B B Ti Ti B B Ti B B Ti Ti B B Ti B B Ti", "substrate_atoms": 80, "positions_from_the_learned_potential_A": [[-4.22, 8.57, 7.24], [-5.63, 9.65, 7.75], [-4.22, 6.69, 7.79], [-4.22, 10.88, 8.2], [-5.63, 9.25, 9.55], [-4.22, 10.4, 10.05], [-5.63, 7.31, 10.1], [-5.63, 11.53, 10.59], [-4.22, 9.89, 11.88], [-5.63, 11.03, 12.4], [-4.22, 7.95, 12.4], [-7.04, 6.02, 12.93], [-5.63, 10.54, 14.22], [-7.04, 5.53, 14.74], [-5.62, 8.59, 14.68], [-5.63, 6.68, 15.21], [-4.23, 11.16, 16.62], [-5.66, 6.13, 17.14], [-4.22, 9.18, 17.1], [-4.21, 7.24, 17.76], [-1.41, 8.57, 7.24], [-2.81, 9.65, 7.75], [-1.41, 6.69, 7.79], [-4.22, 4.72, 8.2], [-2.81, 9.25, 9.55], [-4.22, 4.24, 10.05], [-2.82, 7.31, 10.1], [-5.63, 5.38, 10.59], [-4.22, 3.73, 11.88], [-5.63, 4.87, 12.4], [-1.41, 7.95, 12.4], [-4.22, 6.02, 12.93], [-5.63, 4.36, 14.22], [-4.23, 5.51, 14.76], [-2.82, 8.57, 14.71], [-2.83, 6.66, 15.3], [-4.27, 4.96, 16.61], [-2.85, 6.08, 17.17], [-1.45, 9.19, 17.08], [-1.5, 7.27, 17.68], [-7.04, 8.57, 7.24], [0.0, 3.49, 7.75], [-7.04, 6.69, 7.79], [1.41, 4.72, 8.2], [0.0, 3.09, 9.55], [1.41, 4.24, 10.05], [-0.0, 1.15, 10.1], [0.0, 5.38, 10.59], [1.41, 3.73, 11.88], [0.0, 4.87, 12.4], [-7.04, 7.95, 12.4], [1.41, 6.02, 12.93], [0.0, 4.39, 14.23], [1.41, 5.55, 14.75], [-0.0, 2.45, 14.71], [0.01, 0.54, 15.23], [1.43, 5.08, 16.61], [-8.41, 6.19, 17.15], [-6.98, 9.31, 16.99], [-7.0, 7.4, 17.67], [-1.41, 2.41, 7.24], [-2.81, 3.49, 7.75], [1.41, 6.69, 7.79], [-1.41, 4.72, 8.2], [-2.81, 3.09, 9.55], [-1.41, 4.24, 10.05], [-0.0, 7.31, 10.1], [-2.81, 5.38, 10.59], [-1.41, 3.73, 11.88], [-2.82, 4.87, 12.4], [-1.41, 1.79, 12.4], [-1.41, 6.02, 12.94], [-2.81, 4.38, 14.23], [-1.41, 5.53, 14.77], [-2.81, 2.44, 14.72], [-0.01, 6.69, 15.24], [-1.38, 5.03, 16.66], [0.01, 6.19, 17.19], [-1.37, 3.14, 17.21], [-1.38, 1.17, 17.58], [-4.96, 8.22, 31.16], [-7.17, 8.66, 30.52], [-6.37, 5.14, 29.59], [-6.17, 7.34, 28.72], [-6.37, 5.14, 27.82], [-5.16, 6.02, 26.91], [-7.38, 6.46, 26.21], [-7.17, 8.66, 24.42], [-4.95, 8.22, 23.72], [-6.17, 7.34, 22.82], [-3.95, 6.91, 21.89], [-6.18, 7.34, 21.06], [-7.37, 6.42, 20.25], [-5.12, 6.12, 19.39], [1.47, 4.7, 31.16], [-0.74, 5.14, 30.52], [0.07, 1.62, 29.59], [0.27, 3.82, 28.72], [0.07, 1.62, 27.82], [-7.17, 8.66, 26.91], [-0.94, 2.94, 26.21], [-0.74, 5.14, 24.42], [1.47, 4.7, 23.73], [0.27, 3.82, 22.81], [-5.97, 9.54, 21.93], [0.28, 3.8, 21.03], [-0.92, 2.91, 20.21], [-7.18, 8.56, 19.35], [-0.54, 7.34, 31.16], [-2.75, 7.78, 30.52], [-1.94, 4.26, 29.59], [-1.74, 6.46, 28.72], [-1.95, 4.26, 27.82], [-0.74, 5.14, 26.91], [-2.95, 5.58, 26.21], [-2.75, 7.78, 24.42], [-0.54, 7.34, 23.71], [-1.75, 6.47, 22.79], [0.46, 6.01, 21.93], [-1.74, 6.47, 20.99], [-2.92, 5.59, 20.13], [-0.7, 5.1, 19.33], [-2.55, 9.98, 31.16], [-4.76, 10.42, 30.52], [-3.95, 6.9, 29.59], [-3.75, 9.1, 28.72], [-3.96, 6.9, 27.82], [-2.75, 7.78, 26.91], [-4.96, 8.22, 26.21], [-4.76, 10.42, 24.42], [-2.54, 9.98, 23.71], [-3.75, 9.1, 22.79], [-1.54, 8.67, 21.89], [-3.76, 9.13, 21.0], [-5.01, 8.28, 20.23], [-2.73, 7.82, 19.24], [-7.37, 6.46, 31.16], [1.68, 6.9, 30.52], [-5.97, 9.54, 29.59], [-5.77, 11.74, 28.72], [-5.97, 9.54, 27.82], [-4.76, 10.42, 26.91], [1.47, 4.7, 26.21], [1.67, 6.9, 24.42], [-7.37, 6.45, 23.73], [-5.77, 11.73, 22.82], [-6.36, 5.14, 21.92], [-5.76, 11.7, 21.05], [1.47, 4.68, 20.18], [-4.79, 10.44, 19.27], [-0.94, 2.94, 31.16], [-3.15, 3.38, 30.52], [0.47, 6.02, 29.59], [-2.15, 2.06, 28.72], [0.47, 6.02, 27.82], [1.67, 6.9, 26.91], [-0.54, 7.34, 26.21], [-3.15, 3.38, 24.42], [-0.94, 2.94, 23.72], [-2.15, 2.07, 22.82], [0.06, 1.61, 21.93], [-2.14, 2.06, 21.05], [-0.52, 7.35, 20.22], [1.63, 6.86, 19.41], [-2.95, 5.58, 31.16], [-5.16, 6.02, 30.52], [-1.54, 8.66, 29.59], [-4.16, 4.7, 28.72], [-1.54, 8.66, 27.82], [-3.15, 3.38, 26.91], [-2.55, 9.98, 26.21], [-5.16, 6.02, 24.42], [-2.95, 5.58, 23.7], [-4.15, 4.71, 22.79], [-1.94, 4.26, 21.89], [-4.14, 4.71, 21.0], [-2.55, 10.01, 20.15], [-3.12, 3.38, 19.35]], "relaxed_positions_A": [[-4.22, 8.57, 7.24], [-5.63, 9.65, 7.75], [-4.22, 6.69, 7.79], [-4.22, 10.88, 8.2], [-5.63, 9.25, 9.55], [-4.22, 10.4, 10.05], [-5.63, 7.31, 10.1], [-5.63, 11.53, 10.59], [-4.22, 9.89, 11.88], [-5.63, 11.03, 12.4], [-4.22, 7.95, 12.4], [-7.04, 6.02, 12.92], [-5.63, 10.54, 14.22], [-7.04, 5.53, 14.76], [-5.62, 8.58, 14.67], [-5.63, 6.68, 15.21], [-4.22, 11.16, 16.61], [-5.66, 6.11, 17.2], [-4.21, 9.18, 17.09], [-4.19, 7.23, 17.76], [-1.41, 8.57, 7.24], [-2.81, 9.65, 7.75], [-1.41, 6.69, 7.79], [-4.22, 4.72, 8.2], [-2.81, 9.25, 9.55], [-4.22, 4.24, 10.05], [-2.82, 7.31, 10.1], [-5.63, 5.38, 10.59], [-4.22, 3.73, 11.88], [-5.63, 4.87, 12.4], [-1.41, 7.95, 12.4], [-4.22, 6.02, 12.93], [-5.64, 4.36, 14.22], [-4.23, 5.51, 14.75], [-2.83, 8.57, 14.72], [-2.83, 6.65, 15.3], [-4.27, 4.97, 16.58], [-2.84, 6.09, 17.15], [-1.43, 9.18, 17.07], [-1.51, 7.26, 17.7], [-7.04, 8.57, 7.24], [0.0, 3.49, 7.75], [-7.04, 6.69, 7.79], [1.41, 4.72, 8.2], [0.0, 3.09, 9.55], [1.41, 4.24, 10.05], [-0.0, 1.15, 10.1], [0.0, 5.38, 10.59], [1.41, 3.73, 11.88], [0.0, 4.87, 12.4], [-7.04, 7.95, 12.4], [1.41, 6.02, 12.92], [0.0, 4.39, 14.23], [1.41, 5.56, 14.76], [-0.0, 2.44, 14.71], [0.02, 0.54, 15.24], [1.43, 5.09, 16.59], [-8.41, 6.17, 17.19], [-6.99, 9.3, 16.97], [-7.0, 7.4, 17.69], [-1.41, 2.41, 7.24], [-2.81, 3.49, 7.75], [1.41, 6.69, 7.79], [-1.41, 4.72, 8.2], [-2.81, 3.09, 9.55], [-1.41, 4.24, 10.05], [-0.0, 7.31, 10.1], [-2.81, 5.38, 10.59], [-1.41, 3.73, 11.88], [-2.82, 4.87, 12.4], [-1.41, 1.79, 12.4], [-1.41, 6.02, 12.93], [-2.81, 4.37, 14.23], [-1.4, 5.53, 14.77], [-2.82, 2.43, 14.71], [-0.01, 6.69, 15.24], [-1.38, 5.03, 16.62], [0.01, 6.17, 17.23], [-1.4, 3.11, 17.16], [-1.38, 1.17, 17.6], [-4.96, 8.21, 31.21], [-7.17, 8.65, 30.56], [-6.37, 5.13, 29.64], [-6.17, 7.33, 28.77], [-6.37, 5.13, 27.87], [-5.16, 6.01, 26.95], [-7.37, 6.45, 26.26], [-7.17, 8.65, 24.46], [-4.96, 8.21, 23.75], [-6.16, 7.33, 22.85], [-3.95, 6.9, 21.9], [-6.18, 7.33, 21.08], [-7.38, 6.41, 20.25], [-5.14, 6.1, 19.4], [1.48, 4.69, 31.21], [-0.74, 5.13, 30.56], [0.07, 1.61, 29.64], [0.27, 3.81, 28.77], [0.07, 1.61, 27.87], [-7.17, 8.65, 26.95], [-0.94, 2.93, 26.26], [-0.74, 5.13, 24.46], [1.47, 4.69, 23.75], [0.27, 3.8, 22.83], [-5.97, 9.53, 21.94], [0.28, 3.79, 21.06], [-0.92, 2.91, 20.21], [-7.16, 8.56, 19.36], [-0.53, 7.33, 31.21], [-2.75, 7.77, 30.56], [-1.94, 4.25, 29.64], [-1.74, 6.45, 28.77], [-1.94, 4.25, 27.87], [-0.74, 5.13, 26.95], [-2.95, 5.57, 26.26], [-2.75, 7.77, 24.46], [-0.54, 7.33, 23.74], [-1.75, 6.45, 22.82], [0.46, 6.0, 21.94], [-1.74, 6.46, 21.03], [-2.92, 5.57, 20.13], [-0.7, 5.11, 19.36], [-2.55, 9.97, 31.21], [-4.76, 10.41, 30.56], [-3.95, 6.89, 29.64], [-3.75, 9.09, 28.77], [-3.95, 6.89, 27.87], [-2.75, 7.77, 26.95], [-4.96, 8.21, 26.26], [-4.76, 10.41, 24.46], [-2.54, 9.97, 23.73], [-3.75, 9.09, 22.82], [-1.54, 8.66, 21.91], [-3.76, 9.12, 21.03], [-5.01, 8.27, 20.24], [-2.74, 7.81, 19.28], [-7.37, 6.45, 31.21], [1.68, 6.89, 30.56], [-5.96, 9.53, 29.64], [-5.76, 11.73, 28.77], [-5.96, 9.53, 27.87], [-4.76, 10.41, 26.95], [1.48, 4.69, 26.26], [1.68, 6.89, 24.46], [-7.37, 6.45, 23.76], [-5.77, 11.72, 22.84], [-6.36, 5.12, 21.93], [-5.76, 11.69, 21.08], [1.48, 4.66, 20.2], [-4.79, 10.45, 19.3], [-0.94, 2.93, 31.21], [-3.15, 3.37, 30.56], [0.47, 6.01, 29.64], [-2.14, 2.05, 28.77], [0.47, 6.01, 27.87], [1.68, 6.89, 26.95], [-0.54, 7.33, 26.26], [-3.15, 3.37, 24.46], [-0.94, 2.93, 23.75], [-2.14, 2.06, 22.84], [0.06, 1.6, 21.93], [-2.13, 2.05, 21.07], [-0.52, 7.34, 20.24], [1.63, 6.83, 19.43], [-2.95, 5.57, 31.21], [-5.16, 6.01, 30.56], [-1.54, 8.65, 29.64], [-4.15, 4.69, 28.77], [-1.54, 8.65, 27.87], [-3.15, 3.37, 26.95], [-2.55, 9.97, 26.26], [-5.16, 6.01, 24.46], [-2.95, 5.57, 23.74], [-4.15, 4.7, 22.81], [-1.93, 4.26, 21.9], [-4.15, 4.7, 21.03], [-2.55, 10.0, 20.18], [-3.12, 3.36, 19.38]], "largest_force_eV_per_A": 0.033}, "run_times": ["structure search with the learned potential PET-MAD and D3 (178 atoms): 343 s on 16 vCPUs (AMD EPYC).", "r²SCAN+rVV10 relaxation of a slab in our DFT code, 3 runs (80 to 178 atoms): 136 to 814 s each on 16 vCPUs (Intel Xeon).", "r²SCAN+rVV10 single point of a slab in our DFT code, 3 runs (80 to 178 atoms): 139 to 426 s each on 16 vCPUs (Intel Xeon)."]}